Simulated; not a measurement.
{"formula": "PbCl2", "space_group": "Pnma", "property": "relaxed structure and ground state", "method": {"name": "PBE0", "program": "dft", "in_general": "The crystal is relaxed with density functional theory in a plane-wave PAW code, using PBE0, a hybrid functional with a quarter of exact exchange, with spin. DFT starts from a learned potential's guess (PET-MAD or PET-OMat) where that lies near the starting structure, and from the starting structure too where the guess goes far. A few collinear magnetic orders are tried wherever a moment survives, and the relaxation keeps the starting symmetry unless such an order lowers it. All this is at 0 K, for perfectly ordered crystals, without zero-point energy, spin–orbit coupling, a Hubbard U or long-range dispersion forces. Here r²SCAN relaxes each crystal first and searches its magnetic orders. PBE0 then relaxes it again on a coarser k-mesh, and its energy is corrected to the usual mesh by the change that r²SCAN shows between the two. In HSE06, where we tested it, that leaves an error of about 2 meV per atom in an insulator, and up to 20 in a metal. Where both functionals give a crystal no moments and a gap of over 0.15 eV, and r²SCAN shows that the coarser mesh displaces its structure, that is corrected in the same way.", "caveats": ["Spin–orbit coupling, which is left out, may narrow this gap. In our tests on 186 insulators with lead, pooled over methods from PBE and r²SCAN to hybrids and G₀W₀, it took 0.3 eV off the gap in the median, and up to 1.4."]}, "structure": {"cell": {"a": 7.75, "b": 4.556, "c": 9.363}, "sites": [["Pb", "4c", 0.2352, 0.25, 0.0805], ["Cl", "4c", 0.0109, 0.25, 0.8479], ["Cl", "4c", 0.1421, 0.25, 0.418]], "relaxed_in": "PBE0", "starting_structure": "a measured one from the Crystallography Open Database", "before_relaxation": {"space_group": "Pnma", "cell": {"a": 7.608, "b": 4.525, "c": 9.03}, "sites": [["Pb", "4c", 0.2383, 0.25, 0.0956], ["Cl", "4c", 0.0232, 0.25, 0.837], ["Cl", "4c", 0.139, 0.25, 0.4258]]}}, "values": {"volume_Å3_per_atom": 27.55, "density_g_per_cm3": 5.59, "formation_energy_eV_per_atom": -1.247, "band_gap_eV": 5.5, "least_direct_gap_eV": 5.67, "magnetic_order": "none"}, "measured": ["Measured at an unlisted temperature: a = 7.608 Å, b = 4.525 Å and c = 9.030 Å (Wyckoff, Crystal Structures, volume 1, 1963; COD 9009195). The relaxed volume is 6.3% larger. In the measured cell, the relaxed fractional coordinates put every atom within 0.14 Å of its measured place."], "notes_on_the_results": {"notes": ["Relaxed PbCl₂: space group Pnma, 12 atoms in the primitive cell, 27.55 Å³ per atom, 5.59 g/cm³", "Neighbours: Pb has 7 Cl at 2.79 to 3.24 Å. Cl1 has 3 Pb (1 at 2.79 and 2 at 3.05 Å). Cl2 has 4 Pb (2 at 2.90, 1 at 3.15 and 1 at 3.24 Å).", "Formation energy: −1.247 eV per atom, from fcc Pb (space group Fm-3m) and Cl₂ molecules.", "Magnetism: no moments.", "r²SCAN had relaxed the crystal to 26.71 Å³ per atom.", "Band gap (PBE0): 5.50 eV, indirect, from the zone-boundary point k = (0, 0.5, 0) to the zone-boundary point k = (0.5, 0, 0.5). The least direct gap is 5.67 eV, at a point near k = (0.42, 0, 0.39). Spin–orbit coupling, which is left out, may narrow this gap. In our tests on 186 insulators with lead, pooled over methods from PBE and r²SCAN to hybrids and G₀W₀, it took 0.3 eV off the gap in the median, and up to 1.4. On this structure r²SCAN's gap is 4.25 eV, from a point near k = (0, 0.48, 0.33) to the zone-boundary point k = (0.5, 0, 0.5), and its least direct gap is 4.39 eV. Here k is in the reciprocal axes of the conventional cell."]}, "run_times": {"this_calculation": ["r²SCAN single point, 3 runs (12 atoms): from 6 s (8 k-points) to 21 s (45 k-points, spin-polarised) on 4 vCPUs (AMD EPYC), summing to 41 s.", "r²SCAN relaxation (12 atoms, 45 k-points, 7 steps): 31 s on 4 vCPUs (AMD EPYC).", "r²SCAN relaxation (12 atoms, 120 k-points, 2 steps): 20 s on 16 vCPUs (Intel Xeon).", "PBE0 relaxation (12 atoms, 8 k-points, 7 steps): 3.8 min on 16 vCPUs (AMD EPYC).", "r²SCAN single point with band energies (12 atoms, 45 k-points, bands at 69 k-points): 11 s on 16 vCPUs (Intel Xeon).", "r²SCAN single point with band energies, 2 runs (12 atoms, 45 k-points): 8 s (bands at 17 k-points) and 10 s (bands at 22 k-points) on 4 vCPUs (AMD EPYC).", "PBE0 single point with band energies (12 atoms, 16 k-points, bands at 4 k-points): 70 s on 16 vCPUs (Intel Xeon).", "Together these used 94 vCPU-minutes."]}}